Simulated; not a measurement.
{"material": "amorphous Sb₁₀Si₉Te₈₁", "family": "chalcogenide glasses", "design": {"Ge": 0, "As": 0, "Sb": 10, "Si": 9, "Ga": 0, "chalcogens": {"Te": 100}}, "nominal_atomic_percent": {"Sb": 10, "Si": 9, "Te": 81.0}, "method": "One small cell of this glass, which a learned potential quenched from the melt. r²SCAN-D3 in the DFT code relaxed the atoms without spin, in a cell whose volume the potential had set, and HSE06 was run on the result. A gap lies between a cell's highest filled and lowest empty levels at Γ. The gap without tail states leaves about four orbitals per hundred atoms out of each band. The formation energy is from the elements' crystals, with no correction. The quench is many orders of magnitude faster than any real melt's, and the glass has no hydrogen or pores, so a deposited film may be denser or lighter. This composition may crystallise or unmix when it is really melted. In tests r²SCAN-D3 lowered the potential's resting cells by 20 to 75 meV/atom, so the potential's structures are approximate. No glass with Sb and without Ge was compared with measurements. In such selenides this potential has given Sb four Se at 2.72 Å, where measured Ge–Ga–Sb–Se glasses have three at 2.58 Å, so this network may be its artefact.", "check_against_measurements": "None of these values has been checked against measurements.", "atoms_in_the_cell": {"Sb": 8, "Si": 7, "Te": 64}, "shows_crystalline_order": false, "formation_energy_ev_per_atom": 0.053, "r2scan_gap_ev": 0.164, "r2scan_gap_without_tail_states_ev": 0.863, "hse06_gap_ev": 0.318, "hse06_gap_without_tail_states_ev": 1.159, "relaxation": {"converged": true, "steps": 28, "energy_change_ev": -3.962, "largest_force_left_ev_per_angstrom": 0.038}, "structure_from_the_learned_potential": {"cubic_cell_side_angstrom": 14.119, "positions_angstrom": {"Sb": [[0.436, 10.846, 10.247], [3.084, 13.376, 3.587], [12.691, 6.433, 10.125], [6.885, 6.26, 7.272], [10.525, 4.199, 5.674], [12.533, 11.28, 6.577], [0.51, 5.129, 3.922], [7.368, 2.56, 13.753]], "Si": [[3.738, 4.53, 6.463], [9.385, 11.01, 2.78], [8.842, 4.757, 2.537], [7.482, 12.959, 10.822], [8.783, 13.684, 7.803], [1.754, 7.172, 12.296], [2.033, 11.817, 6.956]], "Te": [[8.059, 9.26, 1.504], [13.474, 0.519, 11.962], [5.296, 8.88, 7.133], [13.745, 6.297, 13.439], [8.909, 6.657, 4.304], [12.617, 3.428, 10.241], [4.067, 13.909, 12.51], [1.398, 1.767, 1.931], [3.433, 8.281, 3.138], [3.48, 5.405, 12.854], [8.268, 7.845, 9.859], [8.216, 11.159, 5.005], [4.166, 11.677, 5.647], [9.01, 2.618, 3.812], [5.896, 7.552, 11.359], [9.43, 0.076, 11.85], [1.765, 6.07, 6.291], [1.43, 3.523, 12.389], [4.838, 4.888, 8.701], [1.315, 11.277, 2.438], [6.446, 11.609, 12.664], [8.785, 4.066, 7.813], [11.899, 1.703, 6.606], [0.769, 9.631, 6.896], [2.927, 2.14, 6.273], [4.539, 1.984, 14.023], [10.121, 13.519, 5.658], [0.609, 7.813, 2.795], [7.249, 3.898, 11.261], [11.825, 9.213, 11.103], [1.347, 6.99, 9.812], [8.381, 11.481, 8.959], [4.904, 1.518, 4.309], [4.501, 8.211, 0.589], [10.755, 3.409, 13.177], [10.657, 9.12, 7.543], [7.067, 0.108, 2.473], [6.588, 0.66, 7.256], [4.435, 9.279, 9.79], [11.821, 10.363, 3.178], [12.469, 8.782, 13.739], [6.796, 4.941, 1.105], [0.489, 2.797, 8.337], [0.573, 13.525, 5.816], [9.509, 13.161, 1.483], [12.313, 1.322, 0.234], [12.705, 12.612, 9.075], [2.473, 9.435, 13.184], [2.728, 4.163, 2.507], [10.16, 1.127, 9.296], [13.542, 2.088, 4.012], [5.141, 12.321, 1.858], [13.125, 12.776, 2.201], [8.772, 10.071, 13.013], [9.338, 5.733, 11.548], [12.206, 6.863, 7.279], [6.388, 9.066, 4.184], [2.618, 2.447, 10.12], [0.38, 12.182, 12.757], [2.619, 12.532, 9.294], [11.0, 5.225, 1.289], [5.631, 5.137, 4.923], [11.581, 7.291, 3.449], [5.725, 0.483, 9.994]]}}, "structure_relaxed_by_dft": {"cubic_cell_side_angstrom": 14.119, "positions_angstrom": {"Sb": [[0.494, 10.963, 10.451], [3.129, 13.36, 4.16], [12.786, 6.664, 9.865], [7.262, 6.221, 6.78], [10.508, 3.838, 5.409], [12.897, 11.611, 6.603], [0.53, 4.905, 3.989], [7.776, 2.413, 13.608]], "Si": [[3.879, 4.942, 6.329], [9.186, 10.53, 2.697], [8.848, 5.0, 2.298], [7.546, 13.095, 11.087], [8.258, 13.744, 7.887], [1.515, 7.102, 12.275], [2.462, 11.929, 7.545]], "Te": [[8.315, 8.813, 1.016], [13.475, 0.847, 11.91], [4.73, 8.769, 7.623], [13.392, 6.11, 12.939], [8.625, 6.964, 3.877], [12.344, 3.752, 9.624], [4.042, 13.702, 13.544], [1.815, 1.143, 2.222], [4.517, 7.373, 2.382], [3.39, 5.624, 13.046], [8.428, 7.509, 9.586], [7.891, 10.598, 4.886], [4.777, 11.521, 6.621], [8.874, 2.734, 3.383], [6.318, 7.427, 11.402], [9.776, 14.04, 11.748], [1.794, 6.287, 6.118], [1.588, 3.448, 12.547], [5.003, 5.608, 8.495], [1.158, 11.563, 2.692], [6.705, 11.68, 12.946], [8.574, 3.8, 7.398], [11.52, 1.317, 6.185], [0.952, 9.91, 7.232], [3.022, 2.561, 6.263], [4.882, 2.046, 0.198], [9.38, 13.278, 5.655], [0.37, 7.326, 2.584], [7.604, 3.337, 10.932], [11.808, 9.45, 10.558], [1.466, 7.182, 9.772], [7.878, 11.581, 9.098], [5.141, 1.468, 4.81], [4.361, 8.819, 13.958], [10.681, 3.456, 13.358], [10.925, 9.55, 7.364], [6.92, 13.824, 2.592], [5.962, 0.835, 7.752], [4.74, 9.466, 10.403], [11.655, 10.13, 3.199], [12.32, 8.766, 13.25], [7.035, 4.967, 0.576], [0.329, 2.403, 8.547], [1.231, 13.763, 6.329], [9.358, 12.838, 1.651], [12.455, 1.631, 0.265], [12.738, 12.712, 9.228], [1.633, 9.303, 13.551], [2.52, 3.835, 2.305], [10.055, 0.941, 9.149], [13.483, 1.442, 3.87], [4.864, 12.215, 1.764], [12.952, 13.068, 2.624], [9.096, 10.137, 12.868], [9.689, 5.564, 11.106], [12.113, 7.101, 7.095], [5.13, 9.458, 4.057], [2.607, 3.098, 10.0], [14.107, 12.415, 12.892], [2.939, 12.493, 9.921], [11.191, 5.389, 1.362], [5.604, 5.254, 4.544], [11.701, 7.307, 3.539], [5.866, 0.866, 10.661]]}}, "run_times": ["a learned potential's quench at 0.5 K/ps in LAMMPS, 4 melts to a run, 4 runs (400 atoms): 4,262 to 5,106 s each on 4 vCPUs (AMD EPYC).", "a learned potential's quench of 6 small cells in LAMMPS (79 atoms): 157 s on 4 vCPUs (AMD EPYC).", "r²SCAN-D3 relaxation, 6 runs (79 atoms): 195 to 708 s each on 16 vCPUs (AMD EPYC, Intel Xeon).", "r²SCAN-D3 single point, 6 runs (79 atoms): 8 to 52 s each on 16 vCPUs (AMD EPYC, Intel Xeon).", "HSE06 single point, 6 runs (79 atoms): 25 to 56 s each on 16 vCPUs (AMD EPYC, Intel Xeon)."]}